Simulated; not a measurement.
{"formula": "CdNi2TeO6", "space_group": "R3", "property": "refractive index and optical absorption", "method": {"name": "r²SCAN+U by independent particles, moved to HSE06's gap, without excitons, local fields, phonons or spin–orbit coupling", "program": "dft", "known_error": "We have no test on magnets, and in our tests on 54 other crystals with direct gaps over 1.2 eV, it missed the refractive index measured below the gap by 3% on average."}, "notes": ["In a magnet one shift for all transitions is crude, and those within an ion's own shell, which colour many such crystals, are missing. If p, d or f levels of Te form a band edge, spin–orbit coupling mixes them, which can brighten a weak or forbidden transition, though not one that parity forbids, and can shrink the spread between polarisations.", "The onsets share the error of HSE06's gap. In our tests on 44 magnetic insulators of 3d metals, HSE06 missed the measured gap, mostly an edge of absorption, by 0.7 eV on average, and was usually too wide.", "The remaining notes are on the crystal's structure and ground state.", "In our tests on oxides of divalent Mn or Ni, the gap in r²SCAN with a U was mostly too narrow, by up to 1.8 eV.", "r²SCAN+U can choose the wrong magnetic order, or give one to a crystal that really has none."], "values": {"refractive_index_at_long_wavelengths": 2.04, "electronic_permittivity": 4.16, "refractive_index_at_589_nm": 2.1, "refractive_index_at_589_nm_by_polarisation": {"across c": 2.1, "along c": 2.08}, "birefringence_at_long_wavelengths": 0.021, "birefringence_at_589_nm": 0.022, "abbe_number": 24, "onset_of_direct_absorption_at_1_per_μm_eV": 3.58, "onset_above_band_gap_eV": 0.68, "onset_of_direct_absorption_at_10_per_μm_eV": 4.42, "direct_absorption_at_589_nm_per_μm": 0, "efficiency_of_an_ideal_solar_cell_0.5_μm_thick_by_direct_absorption_percent": 1.7}, "structure": {"cell": {"a": 5.247, "c": 14.23}, "sites": [["Cd", "3a", 0, 0, 0], ["Ni", "3a", 0, 0, 0.2085], ["Ni", "3a", 0, 0, 0.7198], ["Te", "3a", 0, 0, 0.5203], ["O", "9b", 0.0176, 0.3385, 0.1212], ["O", "9b", 0.0691, 0.7016, 0.2766]], "relaxed_in": "r²SCAN+U (U = 2.4 eV on Ni)", "starting_structure": "a calculated one from the Alexandria database"}, "ground_state": {"method": "r²SCAN+U", "program": "dft", "energy_above_hull_meV_per_atom": 8, "magnetic_order": "ferrimagnetic"}, "notes_on_the_results": {"notes": ["Every transition is moved up by 0.97 eV, which makes the least direct gap 3.01 eV, as in HSE06. The band gap in HSE06 is 2.89 eV, and without phonons nothing is absorbed between the two.", "The transition across r²SCAN+U's least direct gap, at Γ, is weak: its Kane energy 2|p|²/m is 0.30 eV, as a mean over polarisations (0.45 across c and 0.00 along c). That is summed over the 2 transitions within about 0.03 eV of the lowest. The first transition at that point whose mean Kane energy is 1 eV or more lies 0.69 eV higher.", "Direct absorption that is under 1 per μm, but can still matter in a thick piece, begins at the least direct gap of 3.01 eV.", "Some polarisation reaches 1 per μm at 3.48 eV, and at 3.66 eV all of them do, a spread of 0.18 eV. By axis, it is first reached at 3.48 eV across c and 3.66 eV along c.", "Up to 10 eV, the mean ε₂, smoothed by 0.1 eV, has 5 peaks, of which the lowest in energy and the most prominent are 3.1 at 5.7 eV, 3.5 at 7.1 eV, 2.8 at 8.5 eV and 3.6 at 9.3 eV.", "Sunlight (AM1.5G) offers 2.5 mA/cm² above the band gap of 2.89 eV, of which a film 500 nm thick on a mirror, with no reflection at its front, absorbs 0.7 by direct transitions. With only the radiative loss of a perfect absorber with that gap, a film's efficiency would be 1.7%.", "The remaining notes are on the crystal's structure and ground state.", "Its opposed Ni moments are equal, as in an antiferromagnet, and it counts as ferrimagnetic only because no symmetry relates their sites."]}, "run_times": {"this_property": ["HSE06 single point (10 atoms, 4×4×4 k-mesh, spin-polarised): 16 s on 16 vCPUs (AMD EPYC).", "r²SCAN+U single point with independent-particle optics, 2 runs (10 atoms, 7×7×7 k-mesh, spin-polarised): 1.9 min (1 k-point for the optics, 25 empty bands) and 48 min (37 empty bands, k·p interpolation between the k-points) on 4 vCPUs (Intel Xeon).", "Together these used 3.4 vCPU-hours."]}}